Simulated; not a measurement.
{"formula": "BaZr4Se8", "space_group": "R-3m", "property": "relaxed structure and formation energy", "method": {"name": "r²SCAN+rVV10", "program": "dft"}, "notes": ["A learned potential took the relaxation's first steps, and DFT finished it. No distortion of lower symmetry was looked for, except any that an order of spins or orbitals brings, so the crystal may be unstable against one.", "The hull is built from a list of measured and predicted phases of these elements, in the same method. Most of those were relaxed by a learned potential and then loosely by DFT, which in a few left the potential's cell as it was.", "In our tests the cohesive energies of 22 transition metals missed by 0.4 eV per atom on average, and a compound carries its elements' errors in proportion.", "The states at the Fermi level are averaged over about 0.1 eV.", "A label such as Zr1 counts that element's sites, in the structure's order.", "The formation energy is relative to bcc Ba, ω-Zr (lower in r²SCAN+rVV10 than its usual form) and trigonal Se.", "Our list of phases has no other structure of this formula, so none was compared."], "structure": {"cell": {"a": 7.554, "c": 23.399}, "sites": [["Ba", "3a", 0, 0, 0], ["Zr", "3b", 0, 0, 0.5], ["Zr", "9d", 0.5, 0, 0.5], ["Se", "6c", 0, 0, 0.2346], ["Se", "18h", 0.1641, 0.8359, 0.5688]], "relaxed_in": "r²SCAN+rVV10", "before_relaxation": {"source": "a calculated one from the Alexandria database", "space_group": "R-3m", "cell": {"a": 7.582, "c": 23.984}, "sites": [["Ba", "3a", 0, 0, 0], ["Zr", "3b", 0, 0, 0.5], ["Zr", "9d", 0.5, 0, 0.5], ["Se", "6c", 0, 0, 0.2337], ["Se", "18h", 0.1643, 0.8357, 0.5682]]}}, "values": {"formation_energy_eV_per_atom": -1.713, "energy_above_hull_meV_per_atom": 20, "cohesive_energy_eV_per_atom": 5.39, "band_gap_eV": 0.0, "states_at_fermi_level_per_eV_per_atom": 0.36, "unenhanced_sommerfeld_coefficient_mJ_per_K2_per_mol_of_atoms": 0.86, "density_g_per_cm3": 4.89, "volume_Å3_per_atom": 29.65, "magnetic_order": "none", "dimensions_of_bonding": 3, "is_polar": false, "nearest_neighbours_Å": {"Zr–Se": 2.68, "Ba–Se": 3.19}, "neighbours": {"Ba": "6 Se at 3.19 Å", "Zr1": "6 Se at 2.68 Å [ZrSe₆ octahedron]", "Zr2": "6 Se (2 at 2.70 and 4 at 2.72 Å) [ZrSe₆ octahedron]", "Se1": "3 Zr at 2.70 Å", "Se2": "3 Zr (1 at 2.68 and 2 at 2.72 Å) and 1 Ba at 3.19 Å"}, "shortest_distances_of_other_pairs_Å": {"Zr–Zr": 3.78}, "lowest_mixture_of_other_formulas": [{"formula": "Zr2Se3", "space_group": "Cc", "share_of_atoms": 0.385, "formation_energy_eV_per_atom": -1.602, "structure_is_by_analogy": true}, {"formula": "BaZrSe3", "space_group": "Pnma", "share_of_atoms": 0.385, "formation_energy_eV_per_atom": -1.963, "structure_is_from": "the Materials Project"}, {"formula": "ZrSe2", "space_group": "P-3m1", "share_of_atoms": 0.231, "formation_energy_eV_per_atom": -1.57, "structure_is_from": "the Materials Project"}], "energy_above_that_mixture_meV_per_atom": 20}, "notes_on_the_results": {"notes": ["Through its 6 Se, Ba shares edges with 6 Zr, and corners with 6 Zr. Through its 6 Se, Zr1 shares edges with 6 Zr, and corners with 6 Ba. Through its 6 Se, Zr2 shares edges with 2 Ba and 6 Zr.", "The relaxed crystal is itself among the listed phases, one from Alexandria.", "No lower state came from starting with parallel or opposed spins. The first, coarse run had moments, which died in the relaxation."], "on_the_method": {"known_error": "On compounds with a large volume per atom in our tests, it missed measured formation enthalpies by 0.06 eV per atom and volumes by 1.7% on average. Its competing phases and elements may have used any of our builds. Put on one zero, their energies agreed within 0.13 meV per atom in nine of ten, but about one magnetic run in fifty ended in another state."}}, "run_times": {"relaxation_and_ground_state": ["The learned potential PET-MAD, first guess at the structure, which DFT may not use (13 atoms): 14 s on 4 vCPUs (AMD EPYC).", "r²SCAN+rVV10 single point, 3 runs (13 atoms): from 13 s (25 k-points, spin-polarised) to 14 s (98 k-points, light settings) on 4 vCPUs (AMD EPYC), summing to 40 s.", "r²SCAN+rVV10 single point, 9 runs: from 8 s (13 atoms, 245 k-points) to 22 s (13 atoms, 108 k-points, spin-polarised, light settings) on 16 vCPUs (AMD EPYC), summing to 1.7 min.", "r²SCAN+rVV10 relaxation, 2 runs (13 atoms, 100 k-points, spin-polarised, 6 steps): 23 to 27 s each on 16 vCPUs (AMD EPYC).", "r²SCAN+rVV10 single point with band energies (13 atoms, 128 k-points, bands at 90 k-points): 19 s on 16 vCPUs (AMD EPYC).", "Together these used 49 vCPU-minutes."]}}